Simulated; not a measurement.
{"formula": "Mg2GaBi", "space_group": "P4/mmm", "property": "optical response and colour of a metal", "method": {"name": "r²SCAN", "program": "dft", "known_error": "In our tests on 21 metals, its reflectance near 633 nm missed the measured one by 4 percentage points in the median, but by 19 to 28 in copper, TiN and AuAl₂, and in an earlier test by 38 in VN."}, "notes": ["The spectrum is that of independent particles, without local fields or spin–orbit coupling. The free electrons' damping isn't calculated, but taken as 0.1 eV. The transitions between bands are smeared by 0.1 eV, and their lifetimes, which would smooth peaks and dips, are left out.", "A reflectance is a flat surface's at normal incidence, and the colour is that of its mirror reflection in daylight. They and ε are means over polarisations. The film is free-standing and has that mean ε, and the sunlight is AM1.5G. The sphere is far smaller than the wavelength, and a value for a range is a mean over photon energy. The dip is the lowest clear local minimum from 390 to 750 nm, and its place is only rough.", "The lowest plasmon is taken as the first energy at which ε₁ rises through zero with an ε₂ under 2, or under 5 if that zero is sharp. The strongest peak of energy loss can lie far higher. Over 8 eV ε₁ often grazes zero, so the plasmon can be many eV wide, and another zero could have counted. Its energy hasn't been tested against measurement."], "structure": {"cell": {"a": 4.705, "c": 4.147}, "sites": [["Mg", "2e", 0, 0.5, 0.5], ["Ga", "1a", 0, 0, 0], ["Bi", "1c", 0.5, 0.5, 0]], "relaxed_in": "r²SCAN", "starting_structure": "a calculated one from the Alexandria database"}, "values": {"unscreened_plasma_energy_of_free_electrons_eV": 7.57, "least_unscreened_plasma_energy_over_polarisations_eV": 7.51, "polarisation_of_plasmon_and_onset": "none, as they are those of the mean ε", "lowest_plasmon_eV": 12.99, "interband_onset_eV": null, "reflectance_percent": {"450 nm": 72, "550 nm": 65, "633 nm": 62, "650 nm": 64}, "permittivity_at_633_nm": {"ε1": -10, "ε2": 17}, "dip_in_reflectance": {"wavelength_nm": 610, "reflectance_percent": 61}, "interband_ε2": {"0.5 eV": 57, "0.75 eV": 44, "1 eV": 79, "1.25 eV": 28, "1.5 eV": 15, "2 eV": 17, "3 eV": 11, "5 eV": 3.4}, "plasmonic_quality_−ε1/ε2_at_633_nm": 0.61, "colour_CIELAB": {"L*": 84, "a*": -1, "b*": -6, "C*": 6}, "sunlight_absorbed_by_an_opaque_piece_percent": 24, "daylight_through_a_10_nm_film_percent": 19, "width_of_hyperbolic_range_eV": 0.0, "absorption_of_a_small_sphere_in_water_um2_per_um3": {"400 to 700 nm": 11, "700 to 1350 nm": 3.3}, "mean_interband_ε2_from_800_to_2500_nm": 44}, "ground_state": {"method": "r²SCAN", "program": "dft", "energy_above_hull_meV_per_atom": 181, "magnetic_order": "none"}, "notes_on_the_results": {"notes": ["The free electrons' plasma energy is 7.57 eV (7.6 across c and 7.5 along c). With the transitions between bands, the lowest plasmon lies at 12.99 eV, where the mean ε₁ rises through zero and ε₂, with the free electrons' part, is 0.24.", "Up to 8 eV, the mean ε₂ of the transitions between bands has local peaks of 87 at 0.9 eV and 22 at 2.2 eV. It is already over 1 at 0.3 eV, the lowest energy that is looked at, so no onset is given. A clear window, in which it stays under 1 just above the plasmon, is looked for only where the plasmon lies under 5 eV.", "At 633 nm, by axis, ε is −16 + 20i across c and 1.2 + 12i along c. Depending on the polarisation, it reflects 72% across c and 43% along c, a contrast of 29 points.", "Between 0.5 and 5 eV, a small sphere of it in water absorbs with its most prominent peak at 3.48 eV, where its cross-section for each volume is 39 μm² per μm³ and ε is −5.3 + 6.7i for the polarisation that absorbs most. By 5 eV that cross-section has risen further, to 68. The sphere's plasmon needs ε₁ near −3.5 and a small ε₂.", "From 1.91 eV to 2.72 eV, ε₁ is negative for one polarisation and positive for another, and that is the widest of several such stretches. But to count as hyperbolic it has to be larger in size than ε₂ in both, and no such range is 0.05 eV wide. Within that stretch it comes nearest at 2.40 eV, where ε is −24 + 20i across c and 5.0 + 16i along c."]}, "run_times": {"this_property": ["r²SCAN single point with independent-particle optics (4 atoms, 686 k-points, 53 bands, k·p interpolation between the k-points): 41 s on 4 vCPUs (AMD EPYC)."]}}